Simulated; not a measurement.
{"material": "Pb(001) on TiO₂(001) (brookite structure)", "family": "metal films on oxides and halides", "design": {"metal": "Pb(001)", "substrate": "brookite-TiO2(001)"}, "interface": "Pb(001) on TiO₂(001) (brookite structure)", "metal_structure": "fcc", "model": "A clean film on a clean face, at 0 K. It is strained to a common cell with at least six of its atoms to a layer, and never to a smaller one or a multiple of that, even where the two lattices match, so it usually meets the face at many different sites. The work of adhesion is the work to part them, or twice the metal's surface energy if that is less. The contact angle follows from it by the Young–Dupré equation.", "method": "r²SCAN+rVV10 with PAW at 450 eV, in the DFT code. The learned potential PET-MAD searched for the face's reconstruction and the film's placing, and DFT relaxed the lowest that it found, with the ceramic's lower half held and the film's outer layers rigid. There is no dipole correction. Each material's crystal and surface energy, and an insulator's band edges, were calculated once beforehand, and aren't among this design's timed runs.", "check_against_measurements": {"summary": "The work of adhesion was compared with published wetting, mostly read at second hand (Harding 1970, Ogino 1973, Li 1992, Gladkikh 2015, and others). Nearly all is of liquid drops, whose works were divided by 0.78, the median ratio of the liquids' measured tensions to the calculated surface energies. On 46 pairs, changes were 0.73 J/m² off, against 0.84 for predicting none, but changes of substrate alone were no better than predicting none, and Fe, Co and Ni on silica came out about 1 J/m² too low. So the least change is supported only for a change of metal. A single contact angle, fitted to all pairs, does better, at 0.60. Pairs that reacted in the laboratory were left out, though some are allowed here, such as Ti on MgO. The angle was not scored, and the height and the barrier are unchecked. Three pairs that were found later, on Y₂O₃ and BaTiO₃, were missed by 0.4 to 0.6 J/m², and leave those figures nearly as they are. Only 16 of the listed crystals were compared, so the rest are unchecked, as are films of Sb, Bi and compounds.", "properties": {"work of adhesion": {"bar": "missed, with an error in a change of 0.73 J/m² where at most 0.45 was allowed, and 73% of signs right where 80% were needed", "least_change_taken_as_resolved": "0.8 J/m²"}}, "failed": {"a work of adhesion's change between two substrates": "an error in a change of 0.68 J/m², against a bar of 0.45 and 0.60 for predicting no change"}}, "warnings": ["A barrier below about 1 eV may be no barrier at all, since r²SCAN's Fermi level stops near its own conduction edge, which lies up to 0.8 eV below HSE06's.", "There is no Hubbard U, and no spin unless the metal is a magnet, so electrons that pass to the oxide's cations are poorly described."], "work_of_adhesion_J_per_m2": 0.45, "work_to_part_J_per_m2": 0.45, "work_to_part_before_sides_relax_J_per_m2": 0.55, "work_to_part_by_PET_MAD_J_per_m2": 0.27, "given_back_as_sides_relax_J_per_m2": {"film": 0.03, "ceramic": 0.07}, "contact_angle_degrees": 92, "metal_surface_energy_J_per_m2": 0.47, "ceramic_surface_energy_mean_of_both_faces_J_per_m2": 1.31, "first_layer_above_highest_ceramic_atom_angstrom": 2.39, "first_layer_to_nearest_ceramic_atom": {"Pb–O": {"least_angstrom": 2.57, "mean_angstrom": 2.94, "film_atoms": 12, "film_atoms_near_the_least": 6, "near_means_within_angstrom": 0.35}, "Pb–Ti": {"least_angstrom": 3.2, "mean_angstrom": 3.63, "film_atoms": 12, "film_atoms_near_the_least": 4, "near_means_within_angstrom": 0.35}}, "in_the_top_angstrom_of_a_cell_of_the_bare_face": "4 O and 2 Ti", "area_angstrom2": 140.9, "film_principal_strains": [0.0059, -0.0489], "angle_as_laid_between_film_shortest_in_plane_bond_and_face_shortest_repeat_degrees": 27.1, "k_mesh": [3, 2, 1], "electron_barrier_with_HSE06_edges_eV": 0.49, "ceramic_HSE06_gap_on_its_mesh_eV": 3.87, "barrier_range_over_the_middle_atoms_eV": 0.53, "barrier_definition": "The bulk's HSE06 conduction edge, lined up on the electrostatic potential at the slab's middle atoms, less the slab's r²SCAN+rVV10 Fermi level. The range is the span of those atoms' line-ups. That span is between single sites of a thin, relaxed slab, and isn't the mean's error. In 173 test designs the innermost atoms alone moved the mean by at most about 0.25 eV.", "bulk_HSE06_and_r2SCAN_edges_seconds_on_16_CPUs": 169, "crystals": ["TiO₂ is indexed in Pbca, with a = 5.121 Å, b = 9.170 Å, c = 5.443 Å, as DFT relaxed it. It started from the Crystallography Open Database's entry 9009087, which PET-MAD relaxed first."], "structure_relaxed_by_PET_MAD": {"cell_angstrom": [[5.121, 9.17, 0.0], [-10.242, 9.17, 0.0], [0.0, 0.0, 31.578]], "elements": ["O", "O", "O", "O", "O", "O", "O", "O", "O", "O", "O", "O", "Ti", "Ti", "Ti", "Ti", "Ti", "Ti", "Ti", "Ti", "Ti", "Ti", "Ti", "Ti", "O", "O", "O", "O", "O", "O", "O", "O", "O", "O", "O", "O", "O", "O", "O", "O", "O", "O", "O", "O", "O", "O", "O", "O", "Ti", "Ti", "Ti", "Ti", "Ti", "Ti", "Ti", "Ti", "Ti", "Ti", "Ti", "Ti", "O", "O", "O", "O", "O", "O", "O", "O", "O", "O", "O", "O", "O", "O", "O", "O", "O", "O", "O", "O", "O", "O", "O", "O", "Ti", "Ti", "Ti", "Ti", "Ti", "Ti", "Ti", "Ti", "Ti", "Ti", "Ti", "Ti", "O", "O", "O", "O", "O", "O", "O", "O", "O", "O", "O", "O", "O", "O", "O", "O", "O", "O", "O", "O", "O", "O", "O", "O", "Ti", "Ti", "Ti", "Ti", "Ti", "Ti", "Ti", "Ti", "Ti", "Ti", "Ti", "Ti", "O", "O", "O", "O", "O", "O", "O", "O", "O", "O", "O", "O", "Pb", "Pb", "Pb", "Pb", "Pb", "Pb", "Pb", "Pb", "Pb", "Pb", "Pb", "Pb", "Pb", "Pb", "Pb", "Pb", "Pb", "Pb", "Pb", "Pb", "Pb", "Pb", "Pb", "Pb", "Pb", "Pb", "Pb", "Pb", "Pb", "Pb", "Pb", "Pb", "Pb", "Pb", "Pb", "Pb", "Pb", "Pb", "Pb", "Pb", "Pb", "Pb", "Pb", "Pb", "Pb", "Pb", "Pb", "Pb"], "positions_angstrom": [[-4.545, 13.828, 5.5], [0.576, 4.658, 5.5], [-4.545, 4.658, 5.5], [-3.136, 9.242, 5.5], [-8.257, 9.242, 5.5], [1.985, 9.242, 5.5], [-7.317, 6.68, 5.737], [2.926, 6.68, 5.737], [-2.196, 6.68, 5.737], [-0.364, 11.265, 5.736], [-5.485, 11.265, 5.736], [-0.364, 2.095, 5.736], [-1.922, 10.387, 6.2], [-7.043, 10.387, 6.2], [3.199, 10.387, 6.2], [-5.759, 5.803, 6.2], [-5.759, 14.973, 6.2], [-0.638, 5.803, 6.2], [-8.171, 7.882, 6.796], [2.072, 7.882, 6.796], [-3.05, 7.882, 6.796], [-4.632, 12.467, 6.796], [0.49, 3.297, 6.796], [0.49, 12.467, 6.796], [-2.888, 11.688, 7.031], [-8.009, 11.688, 7.031], [2.233, 11.688, 7.031], [-4.793, 16.273, 7.031], [0.328, 7.103, 7.031], [-4.793, 7.103, 7.031], [-1.016, 13.668, 7.357], [-6.137, 13.668, 7.357], [-1.016, 4.498, 7.357], [-6.665, 9.082, 7.356], [3.577, 9.082, 7.356], [-1.544, 9.082, 7.356], [-3.541, 13.688, 8.391], [1.58, 4.518, 8.391], [-3.541, 4.518, 8.391], [-9.261, 9.103, 8.391], [0.981, 9.103, 8.391], [-4.14, 9.103, 8.391], [-0.268, 11.602, 8.517], [-5.39, 11.602, 8.517], [-0.268, 2.433, 8.517], [-7.413, 7.018, 8.518], [2.829, 7.018, 8.518], [-2.292, 7.018, 8.518], [-5.738, 8.009, 8.71], [-5.738, 17.179, 8.71], [-0.617, 8.009, 8.71], [-1.943, 12.594, 8.71], [-7.064, 12.594, 8.71], [-1.943, 3.425, 8.71], [-4.412, 10.352, 9.699], [-9.533, 10.352, 9.699], [0.709, 10.352, 9.699], [-3.27, 14.937, 9.699], [1.852, 5.767, 9.699], [-3.27, 5.767, 9.699], [-4.939, 15.868, 9.786], [0.182, 6.699, 9.786], [-4.939, 6.699, 9.786], [-2.742, 11.284, 9.786], [-7.864, 11.284, 9.786], [2.379, 11.284, 9.786], [-1.62, 13.845, 9.997], [-6.741, 13.845, 9.997], [-1.62, 4.675, 9.997], [-0.941, 9.26, 9.997], [-6.062, 9.26, 9.997], [4.18, 9.26, 9.997], [-4.198, 13.829, 11.113], [0.933, 4.665, 11.118], [-4.195, 4.657, 11.117], [-3.492, 9.247, 11.119], [-8.607, 9.241, 11.108], [1.637, 9.246, 11.12], [-2.338, 15.863, 11.312], [2.788, 6.702, 11.328], [-2.339, 6.702, 11.311], [-0.222, 11.281, 11.32], [-5.349, 11.286, 11.31], [-0.22, 2.12, 11.317], [-1.865, 10.334, 11.414], [-6.992, 10.343, 11.414], [3.257, 10.353, 11.417], [-5.811, 5.757, 11.418], [-5.817, 14.927, 11.416], [-0.694, 5.761, 11.412], [-8.261, 7.997, 12.378], [1.976, 8.011, 12.395], [-3.153, 7.994, 12.384], [-4.529, 12.576, 12.378], [0.588, 3.425, 12.393], [0.588, 12.58, 12.388], [-2.85, 11.571, 12.645], [-7.985, 11.562, 12.657], [2.276, 11.579, 12.625], [-4.828, 16.148, 12.662], [0.291, 7.001, 12.626], [-4.828, 6.988, 12.64], [-0.994, 13.663, 12.741], [-6.118, 13.653, 12.736], [-0.992, 4.502, 12.733], [-6.685, 9.078, 12.727], [3.557, 9.085, 12.748], [-1.568, 9.077, 12.735], [-3.6, 13.652, 13.762], [1.544, 4.498, 13.784], [-3.605, 4.467, 13.787], [-9.202, 9.064, 13.756], [1.024, 9.071, 13.791], [-4.077, 9.06, 13.792], [-0.344, 11.663, 14.112], [-5.446, 11.658, 14.087], [-0.328, 2.512, 14.089], [-7.342, 7.083, 14.082], [2.902, 7.1, 14.13], [-2.23, 7.074, 14.086], [-5.603, 7.868, 14.281], [-5.597, 17.048, 14.27], [-0.483, 7.844, 14.257], [-2.086, 12.453, 14.264], [-7.175, 12.472, 14.257], [-2.081, 3.269, 14.279], [-4.469, 10.377, 14.926], [0.688, 1.232, 14.879], [0.628, 10.376, 14.946], [-3.226, 14.978, 14.891], [1.93, 5.799, 14.948], [-3.21, 5.789, 14.916], [-4.761, 15.864, 15.427], [0.336, 6.65, 15.381], [-4.771, 6.672, 15.419], [-2.913, 11.281, 15.414], [-8.015, 11.266, 15.424], [2.216, 11.223, 15.392], [-2.024, 13.829, 15.652], [-7.059, 13.797, 15.62], [-1.968, 4.631, 15.608], [-0.597, 9.191, 15.65], [-5.724, 9.229, 15.608], [4.591, 9.266, 15.638], [3.492, 9.752, 18.111], [5.177, 12.804, 18.215], [2.256, 14.368, 18.379], [-0.743, 15.862, 18.202], [-3.763, 17.322, 18.217], [6.864, 15.908, 18.316], [3.942, 17.498, 18.124], [0.905, 18.869, 18.388], [-2.11, 20.386, 18.136], [0.482, 11.352, 18.371], [2.604, 21.978, 18.156], [-0.457, 23.446, 18.153], [4.13, 7.456, 20.638], [5.815, 10.498, 20.635], [2.856, 12.037, 20.718], [-0.186, 13.604, 20.742], [-3.172, 15.063, 20.648], [7.517, 13.518, 20.662], [4.577, 15.116, 20.726], [1.56, 16.63, 20.783], [-1.47, 18.12, 20.71], [6.251, 18.178, 20.708], [3.253, 19.676, 20.731], [0.255, 21.208, 20.704], [3.466, 9.754, 23.602], [5.174, 12.81, 23.602], [2.186, 14.338, 23.602], [-0.801, 15.867, 23.602], [-3.788, 17.395, 23.602], [6.881, 15.867, 23.602], [3.893, 17.395, 23.602], [0.906, 18.923, 23.602], [-2.082, 20.452, 23.602], [0.479, 11.282, 23.602], [2.613, 21.98, 23.602], [-0.374, 23.508, 23.602], [4.107, 7.461, 26.078], [5.814, 10.518, 26.078], [2.826, 12.046, 26.078], [-0.161, 13.574, 26.078], [-3.148, 15.102, 26.078], [7.521, 13.574, 26.078], [4.533, 15.102, 26.078], [1.546, 16.631, 26.078], [-1.441, 18.159, 26.078], [6.24, 18.159, 26.078], [3.253, 19.687, 26.078], [0.266, 21.216, 26.078]]}, "structure_relaxed_by_DFT": {"cell_angstrom": [[5.121, 9.17, 0.0], [-10.242, 9.17, 0.0], [0.0, 0.0, 31.578]], "elements": ["O", "O", "O", "O", "O", "O", "O", "O", "O", "O", "O", "O", "Ti", "Ti", "Ti", "Ti", "Ti", "Ti", "Ti", "Ti", "Ti", "Ti", "Ti", "Ti", "O", "O", "O", "O", "O", "O", "O", "O", "O", "O", "O", "O", "O", "O", "O", "O", "O", "O", "O", "O", "O", "O", "O", "O", "Ti", "Ti", "Ti", "Ti", "Ti", "Ti", "Ti", "Ti", "Ti", "Ti", "Ti", "Ti", "O", "O", "O", "O", "O", "O", "O", "O", "O", "O", "O", "O", "O", "O", "O", "O", "O", "O", "O", "O", "O", "O", "O", "O", "Ti", "Ti", "Ti", "Ti", "Ti", "Ti", "Ti", "Ti", "Ti", "Ti", "Ti", "Ti", "O", "O", "O", "O", "O", "O", "O", "O", "O", "O", "O", "O", "O", "O", "O", "O", "O", "O", "O", "O", "O", "O", "O", "O", "Ti", "Ti", "Ti", "Ti", "Ti", "Ti", "Ti", "Ti", "Ti", "Ti", "Ti", "Ti", "O", "O", "O", "O", "O", "O", "O", "O", "O", "O", "O", "O", "Pb", "Pb", "Pb", "Pb", "Pb", "Pb", "Pb", "Pb", "Pb", "Pb", "Pb", "Pb", "Pb", "Pb", "Pb", "Pb", "Pb", "Pb", "Pb", "Pb", "Pb", "Pb", "Pb", "Pb", "Pb", "Pb", "Pb", "Pb", "Pb", "Pb", "Pb", "Pb", "Pb", "Pb", "Pb", "Pb", "Pb", "Pb", "Pb", "Pb", "Pb", "Pb", "Pb", "Pb", "Pb", "Pb", "Pb", "Pb"], "positions_angstrom": [[-4.545, 13.828, 5.5], [0.576, 4.658, 5.5], [-4.545, 4.658, 5.5], [-3.136, 9.242, 5.5], [-8.257, 9.242, 5.5], [1.985, 9.242, 5.5], [-7.317, 6.68, 5.737], [2.926, 6.68, 5.737], [-2.196, 6.68, 5.737], [-0.364, 11.265, 5.736], [-5.485, 11.265, 5.736], [-0.364, 2.095, 5.736], [-1.922, 10.387, 6.2], [-7.043, 10.387, 6.2], [3.199, 10.387, 6.2], [-5.759, 5.803, 6.2], [-5.759, 14.973, 6.2], [-0.638, 5.803, 6.2], [-8.171, 7.882, 6.796], [2.072, 7.882, 6.796], [-3.05, 7.882, 6.796], [-4.632, 12.467, 6.796], [0.49, 3.297, 6.796], [0.49, 12.467, 6.796], [-2.888, 11.688, 7.031], [-8.009, 11.688, 7.031], [2.233, 11.688, 7.031], [-4.793, 16.273, 7.031], [0.328, 7.103, 7.031], [-4.793, 7.103, 7.031], [-1.016, 13.668, 7.357], [-6.137, 13.668, 7.357], [-1.016, 4.498, 7.357], [-6.665, 9.082, 7.356], [3.577, 9.082, 7.356], [-1.544, 9.082, 7.356], [-3.541, 13.688, 8.391], [1.58, 4.518, 8.391], [-3.541, 4.518, 8.391], [-9.261, 9.103, 8.391], [0.981, 9.103, 8.391], [-4.14, 9.103, 8.391], [-0.268, 11.602, 8.517], [-5.39, 11.602, 8.517], [-0.268, 2.433, 8.517], [-7.413, 7.018, 8.518], [2.829, 7.018, 8.518], [-2.292, 7.018, 8.518], [-5.738, 8.009, 8.71], [-5.738, 17.179, 8.71], [-0.617, 8.009, 8.71], [-1.943, 12.594, 8.71], [-7.064, 12.594, 8.71], [-1.943, 3.425, 8.71], [-4.412, 10.352, 9.699], [-9.533, 10.352, 9.699], [0.709, 10.352, 9.699], [-3.27, 14.937, 9.699], [1.852, 5.767, 9.699], [-3.27, 5.767, 9.699], [-4.939, 15.868, 9.786], [0.182, 6.699, 9.786], [-4.939, 6.699, 9.786], [-2.742, 11.284, 9.786], [-7.864, 11.284, 9.786], [2.379, 11.284, 9.786], [-1.62, 13.845, 9.997], [-6.741, 13.845, 9.997], [-1.62, 4.675, 9.997], [-0.941, 9.26, 9.997], [-6.062, 9.26, 9.997], [4.18, 9.26, 9.997], [-4.191, 13.84, 11.1], [0.942, 4.679, 11.102], [-4.182, 4.677, 11.111], [-3.498, 9.263, 11.108], [-8.616, 9.256, 11.095], [1.627, 9.262, 11.106], [-2.349, 15.871, 11.299], [2.776, 6.708, 11.315], [-2.348, 6.708, 11.305], [-0.212, 11.295, 11.312], [-5.334, 11.291, 11.306], [-0.207, 2.124, 11.302], [-1.86, 10.352, 11.438], [-6.989, 10.36, 11.435], [3.264, 10.362, 11.438], [-5.813, 5.769, 11.44], [-5.821, 14.942, 11.436], [-0.696, 5.773, 11.435], [-8.298, 7.997, 12.374], [1.932, 8.013, 12.398], [-3.192, 7.996, 12.391], [-4.493, 12.577, 12.384], [0.635, 3.423, 12.39], [0.635, 12.586, 12.398], [-2.82, 11.61, 12.568], [-7.938, 11.607, 12.553], [2.303, 11.618, 12.537], [-4.86, 16.186, 12.568], [0.262, 7.034, 12.539], [-4.864, 7.034, 12.542], [-0.978, 13.673, 12.74], [-6.107, 13.664, 12.735], [-0.979, 4.497, 12.724], [-6.698, 9.082, 12.72], [3.547, 9.085, 12.738], [-1.575, 9.083, 12.729], [-3.582, 13.67, 13.763], [1.53, 4.483, 13.806], [-3.6, 4.469, 13.829], [-9.208, 9.067, 13.767], [1.034, 9.072, 13.805], [-4.071, 9.064, 13.811], [-0.292, 11.655, 14.084], [-5.394, 11.669, 14.088], [-0.276, 2.471, 14.046], [-7.391, 7.073, 14.054], [2.849, 7.079, 14.099], [-2.277, 7.063, 14.071], [-5.658, 7.917, 14.249], [-5.663, 17.068, 14.244], [-0.542, 7.902, 14.23], [-2.019, 12.495, 14.247], [-7.119, 12.52, 14.234], [-2.007, 3.317, 14.249], [-4.462, 10.374, 14.977], [0.686, 1.213, 14.921], [0.65, 10.389, 14.984], [-3.225, 14.976, 14.925], [1.9, 5.803, 14.988], [-3.19, 5.785, 14.991], [-4.808, 15.852, 15.326], [0.288, 6.668, 15.278], [-4.799, 6.69, 15.308], [-2.875, 11.306, 15.324], [-7.976, 11.262, 15.308], [2.268, 11.236, 15.296], [-1.928, 13.837, 15.596], [-6.998, 13.8, 15.578], [-1.813, 4.626, 15.522], [-0.682, 9.206, 15.578], [-5.827, 9.24, 15.535], [4.494, 9.236, 15.579], [3.389, 9.776, 17.832], [5.175, 12.721, 17.962], [2.147, 14.431, 18.142], [-0.82, 15.865, 17.914], [-3.716, 17.4, 18.001], [6.902, 15.911, 18.091], [3.837, 17.4, 17.888], [0.908, 18.908, 18.152], [-2.115, 20.375, 17.876], [0.436, 11.294, 18.132], [2.558, 21.952, 17.974], [-0.406, 23.42, 17.891], [4.147, 7.493, 20.301], [5.764, 10.51, 20.407], [2.797, 12.035, 20.363], [-0.234, 13.614, 20.414], [-3.189, 15.093, 20.385], [7.525, 13.51, 20.317], [4.544, 15.059, 20.352], [1.515, 16.632, 20.497], [-1.458, 18.158, 20.398], [6.205, 18.128, 20.429], [3.253, 19.648, 20.445], [0.25, 21.222, 20.468], [3.464, 9.75, 23.115], [5.171, 12.807, 23.115], [2.184, 14.335, 23.115], [-0.803, 15.864, 23.115], [-3.791, 17.392, 23.115], [6.878, 15.864, 23.115], [3.891, 17.392, 23.115], [0.904, 18.92, 23.115], [-2.084, 20.448, 23.115], [0.477, 11.279, 23.115], [2.611, 21.977, 23.115], [-0.377, 23.505, 23.115], [4.104, 7.458, 25.592], [5.812, 10.515, 25.592], [2.824, 12.043, 25.592], [-0.163, 13.571, 25.592], [-3.151, 15.099, 25.592], [7.519, 13.571, 25.592], [4.531, 15.099, 25.592], [1.544, 16.628, 25.592], [-1.444, 18.156, 25.592], [6.238, 18.156, 25.592], [3.251, 19.684, 25.592], [0.264, 21.212, 25.592]]}, "run_times": ["search of a film's placings with PET-MAD (192 atoms): 114 s on 16 vCPUs (AMD EPYC).", "r²SCAN+rVV10 relaxation of a slab, 5 runs (48 to 192 atoms): 39 to 1,033 s each on 16 vCPUs (AMD EPYC, Intel Xeon).", "r²SCAN+rVV10 levels of a slab (192 atoms): 263 s on 16 vCPUs (Intel Xeon)."]}